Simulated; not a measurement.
{"formula": "Na2Mn2Si2O7", "space_group": "P2_1/c", "property": "orbital make-up of the electronic states", "method": {"name": "r²SCAN+U (U = 1.7 eV on Mn), with Löwdin's projections of the states", "program": "our DFT code", "known_error": "In our tests on eleven compounds of Cr to Ni, VASP's U, which acts on other orbitals than our DFT code's, gave the d states 1 to 9 points more of the valence edge, in one made the lowest empty state another band's, and moved the d states' centre up by up to 0.4 eV and the anion's p down by up to 0.6 in the five where those were compared, while another choice of orbitals often changes a share by 10 to 60% of itself."}, "notes": ["Our DFT code projects the states on free atoms' orbitals, made orthogonal by Löwdin's method, and our own script averages over energy, so counts and shares are approximate.", "A shell's centre is the mean energy of the middle 80% of its filled states, over all its element's atoms, and its marks are the means around their 10% and 90% points. Its count includes its share of the bonds, so a formally empty shell has one too.", "What a shell has below the lowest energy that is counted, as in the 2s bands of N, O and F, is left out, so its count can be short.", "Energies are from the valence-band top, and states are counted down to −12 eV. A shell may have gaps between its marks, so its centre is a mean and needn't be a level. Weight in a distant band can pull a mark far out, and the centre too.", "The U lowers the filled states of the shell that it acts on and raises the empty ones, so these figures depend on its size.", "The shares of the highest filled and the lowest empty state are means over any states that are degenerate with them. Those within 0.3 eV can differ, since a flatter band nearby can outweigh that state.", "The remaining notes are on the crystal's structure and ground state.", "In our tests on oxides of divalent Mn or Ni, the gap in r²SCAN with a U was mostly too narrow, by up to 1.8 eV.", "r²SCAN+U can choose the wrong magnetic order, or give one to a crystal that really has none."], "caution": "Some of these results are doubtful; see the notes after them.", "values": {"filled_shells": {"Mn 3d": {"electrons_per_atom": 5.2, "centre_eV": -2.29, "lower_mark_eV": -4.9, "upper_mark_eV": -0.6}, "Si 3p": {"electrons_per_atom": 0.9, "centre_eV": -5.3, "lower_mark_eV": -7.0, "upper_mark_eV": -2.9}, "O 2p": {"electrons_per_atom": 5.2, "centre_eV": -3.81, "lower_mark_eV": -6.4, "upper_mark_eV": -1.6}}, "shares_within_0.3_eV_of_the_valence_band_top_percent": {"Mn 3d": 53, "O 2p": 42, "Si 3p": 1, "the rest": 4}, "shares_within_0.3_eV_of_the_conduction_band_bottom_percent": {"O 2p": 3, "Mn 3d": 1, "the rest": 95}, "shares_of_the_highest_filled_state_percent": {"Mn 3d": 52, "O 2p": 43, "Si 3p": 1, "the rest": 3}, "shares_of_the_lowest_empty_state_percent": {"Mn 3d": 1, "O 2p": 1, "the rest": 98}}, "structure": {"cell": {"a": 5.719, "b": 13.318, "c": 10.458, "beta": 123.27}, "sites": [["Na", "4e", 0.0532, 0.1645, 0.381], ["Na", "4e", 0.4128, 0.2472, 0.6933], ["Mn", "4e", 0.2189, 0.0802, 0.8822], ["Mn", "4e", 0.4317, 0.0075, 0.2925], ["Si", "4e", 0.1528, 0.6188, 0.4716], ["Si", "4e", 0.2667, 0.6676, 0.9508], ["O", "4e", 0.0204, 0.0598, 0.192], ["O", "4e", 0.042, 0.1648, 0.9762], ["O", "4e", 0.0592, 0.1556, 0.682], ["O", "4e", 0.3406, 0.709, 0.4593], ["O", "4e", 0.3381, 0.6344, 0.1183], ["O", "4e", 0.3932, 0.5392, 0.5917], ["O", "4e", 0.4863, 0.6162, 0.9183]], "relaxed_in": "r²SCAN+U (U = 1.7 eV on Mn)", "starting_structure": "a measured one from the Crystallography Open Database"}, "ground_state": {"method": "r²SCAN+U", "program": "our DFT code", "energy_above_hull_meV_per_atom": 3, "magnetic_order": "antiferromagnetic"}, "notes_on_the_results": {"notes": ["The rest of the states lies in shells that aren't named, such as most elements' outer s, or in no orbital, as between the atoms. At the conduction-band bottom it is so large that the named shells are a poor description. Most metals' empty p shells aren't projected on, so their neighbours' counts and shares take in part of that weight."]}, "run_times": {"this_property": ["Our DFT code, r²SCAN+U single point with density of states (52 atoms, 45 k-points, 350-point k-mesh for the density of states, spin-polarised): 19 min on 16 vCPUs (AMD EPYC)."]}}